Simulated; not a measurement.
{"formula": "Bi17W3O33", "space_group": "P1", "property": "surface energy and band edges", "of": {"face": "(0 1 0)", "terminations": ["Bi2O, with O at 0.26 Å beneath it as cut", "O, with Bi at 0.38 Å beneath it as cut"]}, "method": {"name": "r²SCAN+U (U = 3 eV on W) on a slab", "program": "dft"}, "notes": ["The cut breaks 12.5 Bi–O (2.11 to 2.67 Å) bonds per nm², besides 3.1 Bi–O (2.71 to 2.94 Å) contacts, for the two new faces together.", "The slab's two sides differ, so its energy and stress are their means, and any pair of numbers is in the order of the terminations.", "With a U, the d or f electrons at a face may have several states, and no other was sought.", "The slab is bare and stoichiometric. A learned potential (PET-OMat) chose its cut.", "The values leave out spin–orbit coupling.", "The remaining notes are on the crystal's structure and ground state.", "The gap in r²SCAN+U may be too narrow, but a U on Mo or W can also open a gap in a crystal that is really a metal.", "The magnetic orders were compared without spin–orbit coupling, which is strong on W, and can change which is lowest.", "r²SCAN+U can choose the wrong magnetic order, or give one to a crystal that really has none.", "A U can give moments to a compound with one d electron that really has none, as it does the metal SrVO₃, and VO₂, whose ions really pair."], "caution": "Some of these results are doubtful; see the notes after them.", "values": {"mean_surface_energy_J_per_m2": null, "ionisation_energy_eV": null, "electron_affinity_eV": null}, "structure": {"cell": {"a": 10.248, "b": 10.281, "c": 10.488, "alpha": 108.45, "beta": 116.67, "gamma": 101.93}, "sites": [["Bi", "1a", 0, 0, 0], ["Bi", "1a", 0.0059, 0.9226, 0.3333], ["Bi", "1a", 0.1036, 0.8092, 0.6952], ["Bi", "1a", 0.1793, 0.6388, 0.3768], ["Bi", "1a", 0.2459, 0.5183, 0.7436], ["Bi", "1a", 0.2762, 0.3974, 0.0684], ["Bi", "1a", 0.3161, 0.2892, 0.4146], ["Bi", "1a", 0.391, 0.2175, 0.772], ["Bi", "1a", 0.42, 0.113, 0.1349], ["Bi", "1a", 0.463, 1.0036, 0.483], ["Bi", "1a", 0.5116, 0.8774, 0.8059], ["Bi", "1a", 0.5788, 0.799, 0.1825], ["Bi", "1a", 0.6782, 0.5944, 0.8863], ["Bi", "1a", 0.6939, 0.5003, 0.2271], ["Bi", "1a", 0.7636, 0.4007, 0.5805], ["Bi", "1a", 0.8085, 0.2874, 0.9508], ["Bi", "1a", 0.9617, 0.103, 0.628], ["W", "1a", 0.0973, 0.71, 0.0374], ["W", "1a", 0.5822, 0.6849, 0.5153], ["W", "1a", 0.8817, 0.2153, 0.2666], ["O", "1a", 0.0489, 0.3205, 0.481], ["O", "1a", 0.0471, 0.9932, 0.7696], ["O", "1a", 0.0584, 0.1342, 0.2449], ["O", "1a", 0.0882, 0.7981, 0.4812], ["O", "1a", 0.1814, 0.9092, 0.0403], ["O", "1a", 0.188, 0.3014, 0.8036], ["O", "1a", 0.218, 0.8287, 0.2884], ["O", "1a", 0.2394, 0.1967, 0.1379], ["O", "1a", 0.2739, 0.6521, 0.6224], ["O", "1a", 0.2702, 0.6756, 0.0602], ["O", "1a", 0.3156, 0.1234, 0.5075], ["O", "1a", 0.3429, 0.965, 0.8388], ["O", "1a", 0.4043, 0.4221, 0.7263], ["O", "1a", 0.3754, 0.5313, 0.3481], ["O", "1a", 0.4486, 0.8072, 0.5428], ["O", "1a", 0.4546, 0.3053, 0.0885], ["O", "1a", 0.4934, 0.7258, 0.9363], ["O", "1a", 0.5019, 0.2171, 0.3921], ["O", "1a", 0.4965, 0.5665, 0.1371], ["O", "1a", 0.5542, 0.1023, 0.7419], ["O", "1a", 0.6731, 0.4005, 0.7214], ["O", "1a", 0.6363, 0.6999, 0.7202], ["O", "1a", 0.6522, 0.3864, 0.9829], ["O", "1a", 0.6914, 0.8184, 0.4868], ["O", "1a", 0.7298, 0.2709, 0.2805], ["O", "1a", 0.6798, 0.5389, 0.4786], ["O", "1a", 0.7683, 0.1136, 0.0283], ["O", "1a", 0.7717, 0.7331, 0.2146], ["O", "1a", 0.8009, 0.0281, 0.2525], ["O", "1a", 0.9382, 0.8066, 0.0477], ["O", "1a", 0.9558, 0.3826, 0.225], ["O", "1a", 0.9741, 0.6189, 0.8162], ["O", "1a", 0.9893, 0.561, 0.0582]], "relaxed_in": "r²SCAN+U (U = 3 eV on W)", "starting_structure": "a calculated one from the Alexandria database", "slab": {"atoms": 159, "thickness_A": 26.7, "surface_cell": {"a": 10.49, "b": 10.25, "gamma": 116.7}}}, "ground_state": {"method": "r²SCAN+U", "program": "dft", "energy_above_hull_meV_per_atom": 53, "magnetic_order": "ferromagnetic", "kind_of_order_is_decided_in_this_method": false}, "notes_on_the_results": {"notes": ["Those differ slightly, which adds to the error of any difference between the runs, and can by itself fail a check.", "As cut, the slab has an electric field inside, from a polar cut or from charge that passes between its sides, and it wasn't relaxed. Another termination of this face needn't have one. Such a field tilts a slab's levels, and makes its energy depend on its thickness. So its figures are unreliable, and none is given as a value.", "The remaining notes are on the crystal's structure and ground state.", "The crystal's relaxation moved far from the starting structure.", "The magnetic order is undecided, since the lowest states are too close to rank with confidence. The spins lie 10.2 Å or more apart and hardly couple, so they would be paramagnetic at all but the lowest temperatures.", "The ground state's band edges weren't searched for again with spin–orbit coupling, so its gap with that may be too wide."], "on_the_method": {"known_error": "None applies, since it gives no value."}}, "run_times": {"this_property": ["The learned potential PET-OMat, first guess at the structure, which DFT may not use (53 atoms): 19 s on 4 vCPUs (AMD EPYC).", "The learned potential PET-OMat, screening and relaxations of candidate slabs, 8 runs: from 9 s (at most 96 atoms) to 16 min (at most 200 atoms, 14 faces) on 16 vCPUs, summing to 26 min.", "r²SCAN+U single point, 12 runs (spin-polarised): from 21 s (53 atoms, 12 k-points) to 22 min (159 atoms, 9 k-points, cell with vacuum) on 16 vCPUs, summing to 80 min.", "r²SCAN+U single point, 8 runs (spin-polarised): from 9.2 min (53 atoms, 288 k-points) to 92 min (159 atoms, 36 k-points, cell with vacuum) on 32 vCPUs (Intel Xeon), summing to 4.5 h.", "r²SCAN+U single point, out of memory (159 atoms, 36 k-points, spin-polarised, cell with vacuum): 25 s on 32 vCPUs (Intel Xeon).", "r²SCAN+U relaxation in a fixed cell, 3 runs (spin-polarised): from 2.4 min (53 atoms, 12 k-points, 9 steps) to 14 min (106 atoms, 4 k-points, cell with vacuum, 12 steps) on 16 vCPUs (Intel Xeon), summing to 23 min.", "r²SCAN+U relaxation in a fixed cell (159 atoms, 9 k-points, spin-polarised, cell with vacuum, 24 steps): 46 min on 32 vCPUs (Intel Xeon).", "r²SCAN+U single point with band energies, 2 runs (spin-polarised): 37 s (53 atoms, 8 k-points, bands at 1 k-point) and 31 min (159 atoms, 9 k-points, bands at 14 k-points, cell with vacuum) on 16 vCPUs (Intel Xeon).", "r²SCAN+U single point (159 atoms, 4 k-points, spin-polarised, cell with vacuum): 44 min on 32 vCPUs (Intel Xeon).", "HSE06 single point with band energies, 2 runs (53 atoms, 8 k-points, bands at 3 k-points, spin-polarised): 2.8 to 4.5 min each on 32 vCPUs.", "PBEsol+U single point, 2 runs (53 atoms, 8 k-points, spin-polarised): 19 s each on 16 vCPUs (AMD EPYC).", "PBEsol+U search for the lowest filling of the orbitals (53 atoms, 8 k-points, spin-polarised, light settings): 3.1 min on 16 vCPUs (AMD EPYC).", "Together these used 242 vCPU-hours.", "These runs were for 6 cuts of its faces together."]}}